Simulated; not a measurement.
{"formula": "K2TlPuBr6", "space_group": "P2_1/c", "property": "relaxed structure and formation energy", "method": {"name": "r²SCAN+U (U = 1 eV on Pu)", "program": "dft", "known_error": "On 18 oxides and halides of Np and Pu in our tests, each left out of the fit of its elements' energies, it missed measured formation enthalpies by 0.04 eV per atom on average, but, partly against estimated enthalpies, it put some halides 0.05 to 0.27 too low."}, "notes": ["A learned potential took the relaxation's first steps, and DFT finished it. No distortion of lower symmetry was looked for, except any that an order of spins or orbitals brings, so the crystal may be unstable against one.", "The values with spin–orbit coupling rest on a further run, with no atom moved and the spins started along c. All the others leave it out.", "The hull is built from a list of measured and predicted phases of these elements, in the same method. Most of those were relaxed by a learned potential and then loosely by DFT, which in a few left the potential's cell as it was.", "The energies of the metals with a U, and of O₂, F₂ and Cl₂, each have a shift that is fitted to measured formation enthalpies.", "The density takes Pu's mass number as 244.", "A label such as Br1 counts that element's sites, in the structure's order.", "The formation energy is relative to bcc K, hcp Tl, Pu's fitted energy and solid Br₂.", "Our list of phases has no other structure of this formula, so none was compared.", "The moments on plutonium are the spins alone, without the orbital moment, which opposes the spin and is usually as large or larger. The real moments on plutonium, and their order, may be quite different, or they may vanish. With five 5f electrons plutonium's real moment is about 1 μB at most, and with six it is zero, so a larger spin here doesn't mean a larger real moment.", "Plutonium has no stable isotope, so this crystal is radioactive.", "The formation energy isn't corrected for spin–orbit coupling.", "In our tests on NpO₂ and PuO₂, the gap in r²SCAN+U was 0.9 to 1.4 eV too narrow (against the measured gaps in McCleskey et al., J. Appl. Phys. 113, 013515, 2013).", "With spin–orbit coupling a gap in r²SCAN+U is usually too narrow, so it needn't be nearer the real one than the gap without.", "r²SCAN+U can choose the wrong magnetic order, or give one to a crystal that really has none."], "caution": "Some of these results are doubtful; see the notes after them.", "values": {"formation_energy_eV_per_atom": -1.803, "energy_above_hull_meV_per_atom": 22, "band_gap_eV": 1.96, "gap_is_direct": false, "least_direct_gap_eV": 1.99, "density_g_per_cm3": 4.48, "volume_Å3_per_atom": 37.33, "magnetic_order": "ferromagnetic", "kind_of_order_is_decided_in_this_method": false, "net_moment_μB_per_formula_unit": 5.0, "band_gap_with_spin_orbit_eV": 1.75, "dimensions_of_bonding": 3, "is_polar": false, "nearest_neighbours_Å": {"Pu–Br": 2.88, "Tl–Br": 3.24, "K–Br": 3.3}, "neighbours": {"K": "7 Br at 3.30 to 3.82 Å [1 more Br at 4.34 Å]", "Tl": "6 Br (2 at 3.24, 2 at 3.30 and 2 at 3.32 Å) [TlBr₆ octahedron, angles 82 to 98°]", "Pu": "6 Br (2 at 2.88 and 4 at 2.89 Å) [PuBr₆ octahedron]", "Br1": "1 Pu at 2.89 Å, 1 Tl at 3.24 Å and 3 K (1 at 3.31, 1 at 3.59 and 1 at 3.82 Å)", "Br2": "1 Pu at 2.89 Å, 1 Tl at 3.32 Å and 2 K at 3.39 and 3.48 Å", "Br3": "1 Pu at 2.88 Å, 1 Tl at 3.30 Å and 2 K at 3.30 and 3.31 Å"}, "lowest_mixture_of_other_formulas": [{"formula": "K2PuBr5", "space_group": "Pnma", "share_of_atoms": 0.4, "formation_energy_eV_per_atom": -2.038, "structure_is_by_analogy": true}, {"formula": "Tl2PuBr5", "space_group": "Pnma", "share_of_atoms": 0.4, "formation_energy_eV_per_atom": -1.531, "structure_is_from": "Alexandria"}, {"formula": "KBr", "space_group": "Fm-3m", "share_of_atoms": 0.2, "formation_energy_eV_per_atom": -1.988, "structure_is_from": "the Materials Project"}], "energy_above_that_mixture_meV_per_atom": 22}, "structure": {"cell": {"a": 7.783, "b": 8.529, "c": 13.324, "beta": 122.42}, "sites": [["K", "4e", 0.2033, 0.0898, 0.7408], ["Tl", "2a", 0, 0, 0], ["Pu", "2d", 0.5, 0, 0.5], ["Br", "4e", 0.1369, 0.1722, 0.4401], ["Br", "4e", 0.2607, 0.7155, 0.4192], ["Br", "4e", 0.4119, 0.064, 0.2648]], "relaxed_in": "r²SCAN+U (U = 1 eV on Pu)", "before_relaxation": {"source": "a calculated one from the Alexandria database", "space_group": "P2_1/c", "cell": {"a": 7.879, "b": 8.549, "c": 13.796, "beta": 123.85}, "sites": [["K", "4e", 0.2125, 0.0847, 0.7469], ["Tl", "2a", 0, 0, 0], ["Pu", "2d", 0.5, 0, 0.5], ["Br", "4e", 0.1405, 0.1773, 0.4338], ["Br", "4e", 0.2633, 0.7141, 0.4253], ["Br", "4e", 0.4097, 0.0606, 0.2698]]}}, "notes_on_the_results": {"notes": ["Through its 6 Br, Tl shares corners with 6 Pu. Through its 6 Br, Pu shares corners with 6 Tl. That count leaves out K.", "The magnetic order is undecided, since the lowest states are too close to rank with confidence. The spins lie 7.8 Å or more apart and hardly couple, so they would be paramagnetic at all but the lowest temperatures.", "Occupations of the f shells' natural orbitals, out of 1 for each spin, with U = 1 eV on Pu: Pu, majority 1.00 × 2, 0.99 × 3, 0.08, 0.07 and minority 0.04 × 2, 0.03, 0.01 × 3, 0.00. These 5f orbitals are found without spin–orbit coupling, which would mix them, so the real states are combinations of them.", "The electrons with a U may settle in several states, and this is the lowest that a search found in this cell.", "The band gap is indirect, from the zone-boundary point k = (0.5, 0, 0) to the zone-boundary point k = (0.5, 0.5, −0.5). Both edges of the gap belong to the majority spin. The least direct gap within one spin lies at the zone-boundary point k = (0.5, 0.5, −0.5). Here k is in the reciprocal axes of the conventional cell."]}, "run_times": {"relaxation_and_ground_state": ["The learned potential PET-OMat, first guess at the structure, which DFT may not use (20 atoms): 11 s on 4 vCPUs (AMD EPYC).", "r²SCAN+U single point, 9 runs (spin-polarised): from 18 s (20 atoms, 12 k-points, light settings) to 2.0 min (20 atoms, 18 k-points) on 16 vCPUs, summing to 7.3 min.", "r²SCAN+U single point, 4 runs (20 atoms, spin-polarised, light settings): from 54 s (8 k-points) to 4.6 min (16 k-points) on 4 vCPUs (Intel Xeon), summing to 9.2 min.", "r²SCAN+U search for the lowest filling of the orbitals, 2 runs (20 atoms, 4 k-points, spin-polarised, light settings): 1.9 to 2.4 min each on 4 vCPUs (Intel Xeon).", "r²SCAN+U relaxation, 3 runs (20 atoms, spin-polarised): from 4.6 min (60 k-points, 2 steps) to 8.4 min (18 k-points, 10 steps) on 16 vCPUs (Intel Xeon), summing to 20 min.", "r²SCAN+U single point with band energies, 3 runs (20 atoms, spin-polarised): from 70 s (12 k-points, bands at 15 k-points) to 2.5 min (60 k-points, bands at 61 k-points) on 16 vCPUs (Intel Xeon), summing to 5.2 min.", "r²SCAN+U+SOC single point with band energies (20 atoms, 12 k-points, bands at 15 k-points): 11 min on 16 vCPUs (Intel Xeon).", "r²SCAN+U+SOC single point with band energies (20 atoms, 12 k-points, with a search for the band edges over many further k-points): 24 min on 32 vCPUs (Intel Xeon).", "Together these used 25 vCPU-hours."]}}